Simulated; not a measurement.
{"formula": "TlAgNpS3", "space_group": "Cmcm", "property": "relaxed structure and formation energy", "method": {"name": "r²SCAN", "program": "dft", "known_error": "On compounds of Pa to Cm in our tests, with or without rVV10, it missed over 50 measured formation enthalpies by 0.07 to 0.08 eV per atom and 147 volumes by 2.2% on average."}, "notes": ["A learned potential took the relaxation's first steps, and DFT finished it. No distortion of lower symmetry was looked for, except any that an order of spins or orbitals brings, so the crystal may be unstable against one.", "The values with spin–orbit coupling rest on a further run, with no atom moved and the spins started along c. All the others leave it out. With Pa to Cm we haven't tested the coupling's effect on the formation energy against measurement, and it can differ much between functionals and between programs.", "The hull is built from a list of measured and predicted phases of these elements, in the same method. Most of those were relaxed by a learned potential and then loosely by DFT, which in a few left the potential's cell as it was.", "In our tests the cohesive energies of 22 transition metals missed by 0.4 eV per atom on average, and a compound carries its elements' errors in proportion.", "In our tests the cohesive energies of Th to Cm missed by up to 1 eV per atom.", "Without spin–orbit coupling, which lowers free atoms of Tl, Pb, Bi and Po, the cohesive energy is too high.", "A label such as S1 counts that element's sites, in the structure's order.", "The formation energy is relative to hcp Tl, fcc Ag, α-Np and orthorhombic S₈.", "Our list of phases has no other structure of this formula, so none was compared.", "A partly filled 5f shell has several states in r²SCAN, and a calculation can end in one that is up to 0.1 eV per atom above the lowest, with another gap and another ranking of the magnetic orders.", "The moments on neptunium are the spins alone, without the orbital moment, which opposes the spin and is usually as large or larger. The real moments on neptunium, and their order, may be quite different, or they may vanish.", "Neptunium has no stable isotope, so this crystal is radioactive.", "r²SCAN can choose the wrong magnetic order, or give one to a crystal that really has none."], "structure": {"cell": {"a": 4.086, "b": 13.885, "c": 10.577}, "sites": [["Tl", "4c", 0, 0.2718, 0.25], ["Ag", "4c", 0, 0.563, 0.25], ["Np", "4a", 0, 0, 0], ["S", "4c", 0, 0.9452, 0.25], ["S", "8f", 0, 0.3724, 0.5329]], "relaxed_in": "r²SCAN", "before_relaxation": {"source": "a calculated one from the Open Quantum Materials Database", "space_group": "Cmcm", "cell": {"a": 4.076, "b": 13.958, "c": 10.479}, "sites": [["Tl", "4c", 0, 0.2651, 0.25], ["Ag", "4c", 0, 0.5572, 0.25], ["Np", "4a", 0, 0, 0], ["S", "4c", 0, 0.9417, 0.25], ["S", "8f", 0, 0.3747, 0.5319]]}}, "values": {"formation_energy_eV_per_atom": -1.151, "energy_above_hull_meV_per_atom": 0, "cohesive_energy_eV_per_atom": 4.18, "band_gap_eV": 0.96, "gap_is_direct": false, "least_direct_gap_eV": 0.99, "density_g_per_cm3": 7.14, "volume_Å3_per_atom": 25.01, "magnetic_order": "antiferromagnetic", "kind_of_order_is_decided_in_this_method": true, "net_moment_μB_per_formula_unit": 0.0, "formation_energy_with_spin_orbit_eV_per_atom": -1.115, "band_gap_with_spin_orbit_eV": 0.9, "dimensions_of_bonding": 3, "is_polar": false, "nearest_neighbours_Å": {"Ag–S": 2.47, "Np–S": 2.73, "Tl–S": 3.16}, "neighbours": {"Tl": "8 S (2 at 3.16, 2 at 3.30 and 4 at 3.67 Å) and 2 Ag at 3.55 Å", "Ag": "4 S (2 at 2.47 and 2 at 2.62 Å), 4 Np at 3.45 Å and 2 Tl at 3.55 Å", "Np": "6 S (4 at 2.73 and 2 at 2.75 Å) [NpS₆ octahedron, angles 83 to 97°]", "S1": "2 Ag at 2.62 Å, 2 Np at 2.75 Å and 2 Tl at 3.16 Å", "S2": "1 Ag at 2.47 Å, 2 Np at 2.73 Å and 3 Tl (1 at 3.30 and 2 at 3.67 Å)"}, "lowest_mixture_of_other_formulas": [{"formula": "Tl2Ag2NpS4", "space_group": "C2/m", "share_of_atoms": 0.75, "formation_energy_eV_per_atom": -0.868, "structure_is_from": "Alexandria"}, {"formula": "Np3S5", "space_group": "Pnma", "share_of_atoms": 0.167, "formation_energy_eV_per_atom": -2.105, "structure_is_from": "the Materials Project"}, {"formula": "NpS3", "space_group": "P2_1/m", "share_of_atoms": 0.083, "formation_energy_eV_per_atom": -1.451, "structure_is_by_analogy": true}], "energy_above_that_mixture_meV_per_atom": -28}, "notes_on_the_results": {"notes": ["Through its 8 S, Tl shares faces with 2 Tl, edges with 4 Tl, 3 Ag and 6 Np, and corners with 4 Ag and 4 Np. Through its 4 S, Ag shares edges with 3 Tl and 4 Np, and corners with 4 Tl and 2 Ag (Ag–S–Ag 103°). Through its 6 S, Np shares edges with 6 Tl, 4 Ag and 2 Np, and corners with 4 Tl and 2 Np (Np–S–Np 148°).", "The relaxed crystal is itself among the listed phases, one from OQMD.", "Its gap is called direct or indirect in the zone of the magnetic cell, which is twice as large as the crystal's primitive cell and folds its bands. r²SCAN puts the filled 5f levels of neptunium too high and the empty ones too low, so the real gap may be much wider than r²SCAN's.", "Spin–orbit coupling changes the gap by at most a third, and on average narrows the direct gaps by under a third of the least one, so the bands are taken not to be inverted by it."]}, "run_times": {"relaxation_and_ground_state": ["The learned potential PET-OMat, first guess at the structure, which DFT may not use (12 atoms): 9 s on 4 vCPUs (AMD EPYC).", "r²SCAN single point, 9 runs: from 23 s (12 atoms, 48 k-points, light settings) to 3.2 min (24 atoms, 24 k-points, spin-polarised, light settings) on 4 vCPUs (AMD EPYC), summing to 15 min.", "r²SCAN single point, 4 runs (spin-polarised): from 42 s (24 atoms, 24 k-points, light settings) to 3.5 min (12 atoms, 192 k-points) on 16 vCPUs (AMD EPYC), summing to 6.0 min.", "r²SCAN relaxation, 4 runs (spin-polarised): from 72 s (12 atoms, 144 k-points, 2 steps) to 4.0 min (24 atoms, 20 k-points, 9 steps) on 16 vCPUs (AMD EPYC), summing to 11 min.", "r²SCAN single point with band energies, 4 runs (24 atoms, spin-polarised): from 46 s (20 k-points, bands at 13 k-points) to 4.9 min (72 k-points, bands at 109 k-points) on 16 vCPUs (AMD EPYC), summing to 15 min.", "r²SCAN+SOC single point with band energies, 2 runs (24 atoms, 20 k-points): 9.6 min (bands at 13 k-points) and 47 min (with a search for the band edges over many further k-points) on 16 vCPUs (AMD EPYC).", "Together these used 24 vCPU-hours."]}}